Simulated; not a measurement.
{"formula": "La2Hf2O7", "space_group": "Fd-3m", "property": "band gap under pressure", "method": {"name": "r²SCAN, from cells of slightly less and more volume with the shape and atoms relaxed, at 0 K", "program": "dft", "known_error": "In our tests of r²SCAN on nine mostly stiff crystals without moments, the gap's dE/d ln V was on average 1.0 eV from the measured one and its dE/dP 7 meV per GPa, though a soft crystal's error per GPa can be many times that."}, "notes": ["The slopes leave out spin–orbit coupling, which can change them.", "The remaining notes are on the crystal's structure and ground state.", "The gap in r²SCAN is typically 20 to 30% too narrow, by our tests."], "caution": "The crystal's structure or ground state is in some doubt; see the notes after the results.", "structure": {"origin_choice": 2, "cell": {"a": 10.774}, "sites": [["La", "16c", 0, 0, 0], ["Hf", "16d", 0.5, 0.5, 0.5], ["O", "8a", 0.125, 0.125, 0.125], ["O", "48f", 0.4201, 0.125, 0.125]], "relaxed_in": "r²SCAN", "starting_structure": "a calculated one from the Materials Project"}, "values": {"gap_slope_with_pressure_meV_per_GPa": 17.1, "gap_slope_with_log_volume_eV": -3.0, "least_direct_gap_slope_with_log_volume_eV": -3.72, "hydrostatic_bulk_modulus_GPa": 176}, "ground_state": {"method": "r²SCAN", "program": "dft", "energy_above_hull_meV_per_atom": 0, "band_gap_eV": 4.76, "band_gap_with_spin_orbit_eV": 4.7, "magnetic_order": "none"}, "notes_on_the_results": {"notes": ["With 2% less and more volume (steps of 0.02 in ln V), and the shape and atoms relaxed, the pressure changes by +3.66 and −3.36 GPa, which is a bulk modulus of 176 GPa.", "The r²SCAN gap changes by +57 meV when squeezed and by −63 meV when stretched, so dE/d ln V is −3.00 eV and dE/dP is 17.1 meV per GPa.", "The least direct gap changes by +72 meV when squeezed and by −77 meV when stretched, so its dE/d ln V is −3.72 eV and its dE/dP is 21.2 meV per GPa.", "The remaining notes are on the crystal's structure and ground state.", "Learned potentials relaxed some other structures of this formula and put them higher, and DFT didn't calculate them, so one may still be lower."]}, "run_times": {"this_property": ["r²SCAN relaxation in a fixed cell, 3 runs (22 atoms, 5×5×5 k-mesh): from 7 s (1 step) to 20 s (3 steps) on 16 vCPUs (AMD EPYC), summing to 38 s.", "r²SCAN single point with band energies, 3 runs (22 atoms, 3×3×3 k-mesh, bands at 10 k-points): 7 s each on 4 vCPUs (AMD EPYC), summing to 21 s.", "Together these used 12 vCPU-minutes."]}}